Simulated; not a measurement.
{"title": "Infrared bands before and after a step. Co-reactant's ligand exchange, on α-cristobalite SiO₂(101) with 4.9 single silanols per nm²: first MoOCl₄ binds at O–H and loses Cl as HCl; and in this step H₂S replaces the grafted group's Cl with SH, releasing HCl", "sort": "co-reactant's ligand exchange", "process": "Steps of this sort occur in a co-reactant's half-cycle of atomic layer deposition. These molecules and this surface are one of many combinations that were calculated for comparison, and need not be a working process.", "equation": "O–MoOCl₃* + H₂S → O–MoOCl₂(SH)* + HCl", "notation": "A star marks what is bound to the surface. The atoms before a grafted atom count the surface's hydrogens that its ligands have taken, and it may be bonded to more.", "surface": "α-cristobalite SiO₂(101) with 4.9 single silanols per nm², carrying the product of O–H* + MoOCl₄ → O–MoOCl₃* + HCl. Its Mo atom is bonded to one O of the face's own", "molecules": ["MoOCl₄, tetrachlorooxomolybdenum", "H₂S, hydrogen sulfide", "HCl, hydrogen chloride"], "series": [{"series": "on α-cristobalite SiO₂(101) with 4.9 single silanols per nm²: first MOCl₄ binds at O–H and loses Cl as HCl; and in this step H₂S replaces the grafted group's Cl with SH, releasing HCl", "what_changes": "the central atom M", "here": "Mo"}, {"series": "on α-cristobalite SiO₂(101) with 4.9 single silanols per nm²: first a precursor of Mo binds at O–H and loses Cl as HCl; and in this step H₂S replaces the grafted group's Cl with SH, releasing HCl", "what_changes": "the rest of the precursor", "here": "MoOCl₄"}, {"series": "on α-cristobalite SiO₂(101) with 4.9 single silanols per nm²: first MoOCl₄ binds at O–H and loses Cl as HCl; and in this step HY replaces the grafted group's Cl with Y, releasing HCl", "what_changes": "the molecule HY", "here": "H₂S"}], "method": {"structures": "The slab was cut from the bulk crystal, with two sheets of tetrahedra. Its lowest layers are held at the bulk's places, and their cut bonds are capped with H. Its top was annealed with the learned potential PET-MAD-S 1.6, and r²SCAN+rVV10 then chose among several forms. The cell has r²SCAN+rVV10's own lattice constants. A learned potential (or in a few steps a rule) proposed the step's product, and r²SCAN+rVV10 in our DFT code relaxed it and the surface before the step. Lower forms may exist. The periodic cell is 12.86 by 12.86 Å at 99°, with about 10 Å of vacuum along z. For this record each method relaxed all but the 40 held atoms again, in that same cell, by our quasi-Newton optimiser on VASP's forces, to 0.015 eV/Å unless a doubt says otherwise.", "dft": "Plane-wave PAW DFT in VASP 6.6.1, with a cutoff of 520 eV, the Γ point alone, Gaussian smearing of 0.01 eV, a dipole correction, and no spin unless a note says so. A value is r²SCAN+rVV10's unless it names another method.", "vibrations": "Each method's force constants are from central differences of its forces, at ±0.03 Å, or ±0.015 Å for an H on C, N, O, F or another H. Only the atoms whose positions are listed move: the added and the reacting groups, some other groups whose bond to H the step stretches, shortens or turns, and some of the atoms that hold them. The others are held in place, and atoms that a translation of the slab relates share their constants.", "bands": "A band gathers nearby modes with one assignment, and gives their summed intensity and their mean wavenumber, weighted by the intensities of r²SCAN+rVV10's modes. Another method's modes, and those with every moving H replaced by D, are matched by overlap, and left out where that is poor. Modes under 300 cm⁻¹ aren't given, nor the slab's own, nor most that are dark because like groups move out of phase. A band's coupling is the kinetic energy that the held neighbours would have as free masses, as a share of its own. It's stated from 4%, where the band is less sure, and the band is left out from 8%, or from 30% for a ligand's own motion. Some that are given still lie among the slab's own phonons, and would mix with them.", "assignments": "Our code makes the assignments, by each bond's share of the potential energy and the bends' kinetic energies. Shares are rough for bends, and for bonds in a ring or a bridge, so a name with a share under half is unsure too. “On” lists a group's bonded neighbours, and a dash says nothing of a bond's order. Symmetric and antisymmetric compare a bridge's bonds to like atoms, and otherwise the like bonds of the atom that is named first. A skeletal bend changes the directions of the named atom's bonds to heavy atoms. Its share is scaled down above 1100 cm⁻¹, where such motion is mostly recoil. A group is called hydrogen-bonded if its H points towards a C, N, O or F within 2.2 Å, and weakly so within 2.6 Å. Those limits are 2.3 and 2.9 Å for a heavier chalcogen or halogen, and 1.8 and 2.05 Å for a hydride. A force constant is the Cartesian one between the bond's two atoms, along the bond, and not a valence one.", "intensities": "An intensity is the usual double-harmonic one, per mole of cells, for only the named directions of the field. The normal one is from the slope of the whole cell's dipole, so it includes the slab's screening, and is that for a field in the vacuum. That slope is found from the forces in fields of ±0.1 V/Å in PBEsol, and otherwise from the displacements. The in-plane one sums both directions, from PBEsol's Born charges by perturbation theory, with no dipole correction. These are rough on so few k-points, and what their sum misses zero by is taken off the slab's own heavy atoms. ", "anharmonicity": "“With anharmonicity” is an estimate for stretches of H, which takes each bond as a Morse oscillator whose exponent is from DFT's forces at ±0.06 Å, with one exponent for all of a carbon's H. It's rough for hydrogen-bonded groups."}, "known_errors": ["Against 27 measured bands of groups on oxides and nitrides, mostly as powders or films, r²SCAN+rVV10's wavenumbers (with anharmonicity for stretches of H, and otherwise harmonic) are a median 1.5% off, or 27 cm⁻¹, with 11 too high. 25 are within 6%, and the worst is 9% off. Of 24 differences of 20 cm⁻¹ or more between like bands, 19 have the right sign, and their median error is 60%. 2 more measured bands couldn't be matched with a calculated one. 1 hadn't finished, and couldn't turn the verdict. That missed our marks, which were a median of 2.5%, nine in ten within 6%, four signs in five, and differences to 50%.", "Intensities weren't checked on surfaces. In 21 measured bands of 8 small gases, r²SCAN+rVV10's are a median 18% off, and lie between 0.7 and 1.6 times the measured ones, which are themselves unsure by 10 to 20%.", "The former's intensities of over 10 km/mol changed by a median of under 1% (at most 87%).", "The former's intensities of over 10 km/mol changed by a median 3% (at most 25%).", "Wavenumbers are unscaled, and are for this one structure at rest, with its periodic images moving in phase. Overtones, Fermi resonances, line widths, temperature, other conformers and sites, and coupling to groups that are held are all left out."], "before_the_step": {"moving_atoms": "MoSi₂HO₃Cl₃", "modes_given": "6 of 30", "bands": [{"assignment": "O–H stretch of weakly hydrogen-bonded OH on Si", "at": "O98", "modes": 1, "harmonic_per_cm": {"r²SCAN+rVV10": 3792, "rev-vdW-DF2": 3670, "PBEsol": 3668}, "with_anharmonicity_per_cm": 3603, "harmonic_with_D_per_cm": 2761, "bond_Å": {"r²SCAN+rVV10": 0.962, "rev-vdW-DF2": 0.973, "PBEsol": 0.974}, "force_constant_eV_per_Å2": 49.3, "hydrogen_bond": "2.69 Å from H to Cl"}, {"assignment": "Mo–O stretch of O on Mo", "at": "O113", "modes": 1, "harmonic_per_cm": {"r²SCAN+rVV10": 1057, "rev-vdW-DF2": 1018, "PBEsol": 1038}, "harmonic_with_D_per_cm": 1057, "bond_Å": {"r²SCAN+rVV10": 1.652, "rev-vdW-DF2": 1.666, "PBEsol": 1.658}, "force_constant_eV_per_Å2": 55.6}, {"assignment": "Si–O stretch of O on Mo and Si", "at": "O106", "share_percent": 54, "mixed_with": "Mo–O stretch of O on Mo and Si (40%)", "modes": 1, "harmonic_per_cm": {"r²SCAN+rVV10": 966, "rev-vdW-DF2": 934, "PBEsol": 945}, "harmonic_with_D_per_cm": 964, "bond_Å": {"r²SCAN+rVV10": 1.656, "rev-vdW-DF2": 1.668, "PBEsol": 1.668}, "force_constant_eV_per_Å2": 16.0}, {"assignment": "Si–O stretch of OH on Si", "at": "O98", "share_percent": 48, "mixed_with": "bend of OH on Si (29%); motion of the slab's own bonds (23%)", "modes": 1, "harmonic_per_cm": {"r²SCAN+rVV10": 941, "rev-vdW-DF2": 913, "PBEsol": 908}, "bond_Å": {"r²SCAN+rVV10": 1.633, "rev-vdW-DF2": 1.645, "PBEsol": 1.643}, "force_constant_eV_per_Å2": 25.4}, {"assignment": "Si–O stretch of OH on Si", "at": "O98", "share_percent": 43, "mixed_with": "bend of OH on Si (33%); motion of the slab's own bonds (20%)", "coupling_percent": 4, "modes": 1, "harmonic_per_cm": {"r²SCAN+rVV10": 881, "rev-vdW-DF2": 850, "PBEsol": 843}, "normal_intensity_km_per_mol": {"r²SCAN+rVV10": 35, "rev-vdW-DF2": 31, "PBEsol": 34}, "in_plane_intensity_km_per_mol": {"PBEsol": 720}, "bond_Å": {"r²SCAN+rVV10": 1.633, "rev-vdW-DF2": 1.645, "PBEsol": 1.643}, "force_constant_eV_per_Å2": 25.4}, {"assignment": "Mo–Cl stretch of Cl on Mo", "at": "Cl114 Cl115", "share_percent": 46, "mixed_with": "skeletal bend at Mo on three Cl and two O (35%)", "coupling_percent": 25, "modes": 1, "harmonic_per_cm": {"r²SCAN+rVV10": 323, "rev-vdW-DF2": 311, "PBEsol": 319}, "harmonic_with_D_per_cm": 322, "normal_intensity_km_per_mol": {"r²SCAN+rVV10": 0.7, "rev-vdW-DF2": 1.2, "PBEsol": 1.8}, "bond_Å": {"r²SCAN+rVV10": 2.322, "rev-vdW-DF2": 2.329, "PBEsol": 2.313}, "force_constant_eV_per_Å2": 9.1}], "strongest_left_out_for_their_coupling": ["antisymmetric Mo–Cl stretch of Cl on Mo", "skeletal bend at Mo on three Cl and two O", "Mo–Cl stretch of Cl on Mo", "symmetric Mo–Cl stretch of Cl on Mo", "Mo–O stretch of O on Mo and Si"], "agreement": "rev-vdW-DF2's wavenumbers lie a mean 3.4% below r²SCAN+rVV10's, and it agrees on the order of 6 of 6 pairs of bands 20 to 200 cm⁻¹ apart. PBEsol's wavenumbers lie a mean 2.7% below r²SCAN+rVV10's, and it agrees on the order of 6 of 6 pairs of bands 20 to 200 cm⁻¹ apart.", "positions_Å": "Si74 1.25 10.58 11.11; Si82 1.36 15.43 11.49; O98 1.45 11.33 12.55; H102 1.35 10.82 13.35; O106 1.17 14.80 13.01; Mo112 1.56 13.90 14.57; O113 1.33 14.99 15.79; Cl114 -0.54 12.89 14.56; Cl115 3.80 14.28 14.15; Cl116 2.28 11.96 15.61"}, "after_the_step": {"moving_atoms": "MoSi₂H₂SO₃Cl₂", "modes_given": "9 of 33", "bands": [{"assignment": "O–H stretch of OH on Si", "at": "O98", "modes": 1, "harmonic_per_cm": {"r²SCAN+rVV10": 3804, "rev-vdW-DF2": 3681, "PBEsol": 3712}, "with_anharmonicity_per_cm": 3617, "harmonic_with_D_per_cm": 2770, "bond_Å": {"r²SCAN+rVV10": 0.962, "rev-vdW-DF2": 0.972, "PBEsol": 0.972}, "force_constant_eV_per_Å2": 49.5}, {"assignment": "S–H stretch of weakly hydrogen-bonded SH on Mo", "at": "S117", "modes": 1, "harmonic_per_cm": {"r²SCAN+rVV10": 2625, "rev-vdW-DF2": 2525, "PBEsol": 2538}, "with_anharmonicity_per_cm": 2518, "harmonic_with_D_per_cm": 1884, "normal_intensity_km_per_mol": {"r²SCAN+rVV10": 7.5, "rev-vdW-DF2": 5.8, "PBEsol": 5.2}, "in_plane_intensity_km_per_mol": {"PBEsol": 17}, "bond_Å": {"r²SCAN+rVV10": 1.348, "rev-vdW-DF2": 1.362, "PBEsol": 1.363}, "force_constant_eV_per_Å2": 24.2, "hydrogen_bond": "2.44 Å from H to O"}, {"assignment": "Mo–O stretch of O on Mo", "at": "O113", "modes": 1, "harmonic_per_cm": {"r²SCAN+rVV10": 1044, "rev-vdW-DF2": 1006, "PBEsol": 1025}, "harmonic_with_D_per_cm": 1044, "bond_Å": {"r²SCAN+rVV10": 1.658, "rev-vdW-DF2": 1.673, "PBEsol": 1.664}, "force_constant_eV_per_Å2": 54.1}, {"assignment": "Si–O stretch of O on Mo and Si", "at": "O106", "share_percent": 56, "mixed_with": "Mo–O stretch of O on Mo and Si (39%)", "modes": 1, "harmonic_per_cm": {"r²SCAN+rVV10": 977, "rev-vdW-DF2": 944, "PBEsol": 957}, "harmonic_with_D_per_cm": 977, "bond_Å": {"r²SCAN+rVV10": 1.653, "rev-vdW-DF2": 1.666, "PBEsol": 1.664}, "force_constant_eV_per_Å2": 16.6}, {"assignment": "Si–O stretch of OH on Si", "at": "O98", "share_percent": 53, "mixed_with": "bend of OH on Si (23%); motion of the slab's own bonds (23%)", "modes": 1, "harmonic_per_cm": {"r²SCAN+rVV10": 943, "rev-vdW-DF2": 920, "PBEsol": 924}, "bond_Å": {"r²SCAN+rVV10": 1.631, "rev-vdW-DF2": 1.643, "PBEsol": 1.637}, "force_constant_eV_per_Å2": 26.0}, {"assignment": "bend of OH on Si", "at": "O98", "share_percent": 41, "mixed_with": "Si–O stretch of OH on Si (37%); motion of the slab's own bonds (20%)", "coupling_percent": 4, "modes": 1, "harmonic_per_cm": {"r²SCAN+rVV10": 882, "rev-vdW-DF2": 854, "PBEsol": 845}}, {"assignment": "bend of SH on Mo", "at": "S117", "coupling_percent": 5, "modes": 1, "harmonic_per_cm": {"r²SCAN+rVV10": 764, "rev-vdW-DF2": 738, "PBEsol": 739}, "harmonic_with_D_per_cm": 549, "normal_intensity_km_per_mol": {"r²SCAN+rVV10": 1.9, "rev-vdW-DF2": 1.5, "PBEsol": 2.6}}, {"assignment": "torsion of SH on Mo", "at": "S117", "share_percent": 60, "mixed_with": "Mo–S stretch of SH on Mo (16%)", "coupling_percent": 13, "modes": 1, "harmonic_per_cm": {"r²SCAN+rVV10": 416, "rev-vdW-DF2": 409, "PBEsol": 426}, "normal_intensity_km_per_mol": {"r²SCAN+rVV10": 0.7, "rev-vdW-DF2": 0.1, "PBEsol": 0.0}}, {"assignment": "Mo–Cl stretch of Cl on Mo", "at": "Cl114", "share_percent": 43, "mixed_with": "Mo–S stretch of SH on Mo (27%)", "coupling_percent": 28, "modes": 1, "harmonic_per_cm": {"r²SCAN+rVV10": 370, "rev-vdW-DF2": 361, "PBEsol": 375}, "normal_intensity_km_per_mol": {"r²SCAN+rVV10": 0.4, "rev-vdW-DF2": 0.1, "PBEsol": 0.4}, "bond_Å": {"r²SCAN+rVV10": 2.337, "rev-vdW-DF2": 2.344, "PBEsol": 2.325}, "force_constant_eV_per_Å2": 9.1}], "strongest_left_out_for_their_coupling": ["symmetric Mo–Cl stretch of Cl on Mo", "skeletal bend at Mo on two Cl, two O and S", "Mo–O stretch of O on Mo and Si"], "agreement": "rev-vdW-DF2's wavenumbers lie a mean 3.0% below r²SCAN+rVV10's, and it agrees on the order of 9 of 9 pairs of bands 20 to 200 cm⁻¹ apart. PBEsol's wavenumbers lie a mean 1.7% below r²SCAN+rVV10's, and it agrees on the order of 9 of 9 pairs of bands 20 to 200 cm⁻¹ apart.", "positions_Å": "Si74 1.25 10.57 11.14; Si82 1.37 15.44 11.50; O98 1.42 11.29 12.59; H102 1.04 10.87 13.36; O106 1.17 14.85 13.03; Mo112 1.39 14.02 14.66; O113 1.04 15.22 15.76; Cl114 -0.60 12.81 14.52; Cl116 2.20 12.31 15.98; S117 3.75 14.22 14.33; H119 3.75 15.13 13.34"}, "difference_spectrum": {"about": "r²SCAN+rVV10's harmonic spectrum of the moving groups alone, after the step less before, for a field along the normal, with Gaussian lines 20 cm⁻¹ wide at half height. These are its largest peaks above 1120 cm⁻¹ that come from the bands given, each as the km/mol of one line of the same height. A band that only shifts makes a loss beside a gain, though one of the two can be too low or too weak to be listed. Gases aren't included. Nor are any groups that were held, whose intensities can change by as much or more, as an adsorbate screens or turns them.", "peaks": [{"per_cm": 3808, "mostly": "O–H stretch of OH on Si"}, {"per_cm": 3789, "mostly": "O–H stretch of weakly hydrogen-bonded OH on Si"}, {"per_cm": 2625, "gain": 7.4, "mostly": "S–H stretch of weakly hydrogen-bonded SH on Mo"}], "held_groups": "By PBEsol's forces in fields of ±0.1 V/Å, and with each bond as a local mode, the held bonds' stretches' summed normal intensity goes from 280 to 307 km/mol for 6 O–H."}, "run_times": ["r²SCAN+rVV10 relaxation in VASP, after a rough warm-up in PBEsol, 2 runs (116 to 117 atoms): 1,154 to 1,825 s each on 32 vCPUs (AMD EPYC).", "r²SCAN+rVV10 force constants and dipole derivatives by finite differences in VASP, after a rough warm-up in PBEsol, 10 runs (116 to 117 atoms): 1,309 to 8,274 s each on 32 vCPUs (AMD EPYC, Intel Xeon).", "rev-vdW-DF2 relaxation in VASP, after a rough warm-up in PBEsol, 2 runs (116 to 117 atoms): 1,801 to 2,046 s each on 16 vCPUs (AMD EPYC).", "rev-vdW-DF2 force constants and dipole derivatives by finite differences in VASP, after a rough warm-up in PBEsol, 8 runs (116 to 117 atoms): 1,110 to 8,750 s each on 16 vCPUs (AMD EPYC, Intel Xeon).", "PBEsol relaxation in VASP, after a rough warm-up in PBEsol, 2 runs (116 to 117 atoms): 1,643 to 2,372 s each on 16 vCPUs (AMD EPYC).", "PBEsol force constants and dipole derivatives by finite differences in VASP, after a rough warm-up in PBEsol, 8 runs (116 to 117 atoms): 459 to 4,229 s each on 16 vCPUs (AMD EPYC, Intel Xeon).", "PBEsol Born charges by perturbation theory in VASP, after a rough warm-up in PBEsol, 2 runs (116 to 117 atoms): 3,763 to 8,718 s each on 16 vCPUs (AMD EPYC).", "PBEsol forces in two fields along the normal in VASP, after a rough warm-up in PBEsol, 2 runs (116 to 117 atoms): 412 to 414 s each on 16 vCPUs (AMD EPYC)."]}